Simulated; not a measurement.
{"film": "amorphous Si₄O₅N₂", "guest": "Pt", "method": "Plane-wave PAW DFT in our DFT code, at Γ, in fixed periodic cells with one added atom of the guest. Many starts were proposed by a learned potential, and r²SCAN found every structure here, with a cutoff of 330 eV, coarse grids and a held total spin. Energies are single points at those structures, with a free spin and the program's search for lower electronic states, in r²SCAN, r²SCAN+rVV10 and PBEsol at 570 eV, and in HSE06 and DD-PBE0 at 510 eV. (The cutoffs are smooth, and the program's warnings quote their upper ends, 10% higher.) Another method may prefer another site, spin or path than r²SCAN's. DD-PBE0 is PBE0 with 1/ε∞ of exact exchange, here 0.39. A full shell with a wide gap was tested for a magnetic state only in r²SCAN. There is no spin–orbit coupling, and no thermal or zero-point term. A cell's highest filled and lowest empty Kohn–Sham levels are given where they lie at the guest, shifted for its images, which can put them outside the gap.", "cells": "The film is modelled by 6 periodic cells, with no surface, which were chosen from 32 for a low energy, a wide gap and few dangling bonds. First learned NEP potentials quenched them from the melt at a median rate of about 4 K/ps and a chosen density, with springs against gas molecules, and the learned PET-MAD-S 1.6 annealed those. r²SCAN, in an earlier build of our DFT code, then aged each by keeping whichever of over 100 local disturbances lowered it, and r²SCAN+rVV10 relaxed it to zero stress. This record uses 2 of them.", "check_against_measurements": "We found no measured energy of solution or charge level to check these against. Ten ions' bonds in silica, two silicate glasses and As₂Se₃ were a mean of 3.7% from those in X-ray absorption, and mostly too long, which missed our mark of 3%. The measured ions have compensating charges nearby, which these lack, and six are in a glass of another composition.", "known_errors": "Cells scatter by a median 0.14 eV, and in 10 trials another seed's first search moved the stablest energy by a mean of 0.15 eV (each about 6% of a typical one), and at worst by 0.65 eV. In cells four times as large, 9 energies at charge +1 moved by a mean of 0.02 eV (about 1%), 16 at +2 by 0.10 eV (2%), and 10 at higher charges by 0.25 eV (5%), and at worst by 0.53 eV. About a tenth of charged sites have a potential that is centred away from the guest, and can be further off. VASP's r²SCAN, at the same structures, differed from 21 energies of solution by a mean of 0.04 eV (1.5%). A search twice as hard found a site over 0.1 eV lower for 16 of 81 charges, and ended that much higher for 3. Real films have rarer and deeper sites, and other defects, than a few small cells do, and their density may differ.", "film_alone": {"atoms_in_a_cell": {"N": 20, "O": 50, "Si": 40}, "density_g_per_cm3": 2.5, "r²SCAN_permittivity_at_Γ_as_a_median_of_three_cells": {"static": 4.71, "optical": 2.55}, "gap_at_Γ_eV": {"r²SCAN": 4.7, "r²SCAN+rVV10": 4.6, "PBEsol": 4.09, "HSE06": 5.65, "DD-PBE0": 7.7}}, "definitions": "An energy of solution is that of moving one atom from its own crystal (fcc Pt, relaxed in each semilocal method on a dense mesh), or from the vacuum, to the lowest site found in a cell. Any electrons go to or from the middle of that method's gap. A real contact sets another Fermi level, and each eV higher adds the charge × 1 eV, so a negative energy needn't mean that the metal dissolves. A charge is the whole cell's, and needn't be the guest's oxidation state. Its images are corrected by Kumagai and Oba's scheme. Charges from −1 to +3 were tried. A learned potential relaxed over 100 starts in a cell, in its voids and its bonds, and at each charge r²SCAN relaxed the lowest few and some others. In cell 1 r²SCAN also started from low sites found there for Ni. The guest replaces no atom, so a slow reaction with the film could end lower. A charge has values only if r²SCAN leaves no loose electron, hole or spin in the film in at least half of the cells, though the film's own bonds may take up or give a pair of electrons. A level under 0 or over the gap lies in a band. Two of the film's atoms count as bonded up to 0.33 Å over their covalent radii's sum, unless both are Si, Ge, B or P and they share two or more N, O or C neighbours. A bond is listed as broken or made only if their distance also changes by over 0.5 Å, and a metal's contacts with metals, Si or Ge aren't listed.", "stablest_charge_at_mid-gap": {"r²SCAN": "0", "r²SCAN+rVV10": "0", "PBEsol": "0", "HSE06": "0", "DD-PBE0": "0"}, "its_mean_energy_of_solution_eV": {"from_its_crystal": {"r²SCAN": 0.94, "r²SCAN+rVV10": 0.97, "PBEsol": 1.19}, "from_the_free_atom": {"r²SCAN": -4.72, "r²SCAN+rVV10": -5.14, "PBEsol": -5.22, "HSE06": -4.06, "DD-PBE0": -3.87}}, "references'_moments_μB": {"the_free_atom": 2.0}, "mean_charge_levels_over_the_valence_edge_eV": {"r²SCAN": {"+3/+2": -1.35, "+2/+1": -0.13, "+1/0": 0.81, "0/−1": 3.77}, "r²SCAN+rVV10": {"+3/+2": -1.32, "+2/+1": -0.11, "+1/0": 0.81, "0/−1": 3.77}, "PBEsol": {"+3/+2": -1.47, "+2/+1": -0.09, "+1/0": 0.58, "0/−1": 3.64}, "HSE06": {"+3/+2": -0.65, "+2/+1": 0.42, "+1/0": 1.36, "0/−1": 4.53}, "DD-PBE0": {"+3/+2": 0.48, "+2/+1": 1.49, "+1/0": 2.43, "0/−1": 5.71}}, "methods_agree_on": {"the_stablest_charge": true, "the_sign_from_its_crystal": true, "the_sign_from_the_free_atom": true}, "by_charge": {"−1": {"mean_from_its_crystal_eV": {"r²SCAN": 2.36, "r²SCAN+rVV10": 2.43, "PBEsol": 2.79}, "mean_from_the_free_atom_eV": {"r²SCAN": -3.3, "r²SCAN+rVV10": -3.67, "PBEsol": -3.63, "HSE06": -2.35, "DD-PBE0": -2.02}, "r²SCAN_lowest_sites": {"cell 1": {"from_its_crystal_eV": 3.37, "charge_correction_in_that_eV": 0.34, "film's_bonds_changed": {"broken": {"Si–N": 1}}, "neighbours_Å": "N 2.11, Si 2.16", "guest's_Bader_charge_e": -0.8, "cell's_moment_μB": 1.0, "guest's_Hirshfeld_moment_μB": 0.59, "highest_filled_level": {"over_the_film's_valence_edge_eV": 3.83, "share_on_the_guest": 0.52}, "lowest_empty_level": {"over_the_film's_valence_edge_eV": 5.31, "share_on_the_guest": 0.49}, "atoms_within_3.6_Å_of_the_guest_xyz": "N -0.96 1.21 1.43; Si -1.87 -1.04 -0.33; O -3.09 0.02 0.13; Si -2.64 0.97 1.38; N -0.13 -0.05 -3.24; Si -1.04 0.63 3.02; O -2.23 -2.33 0.65; O 2.52 -0.47 -2.12; N -2.20 -1.68 -1.92; O -0.16 -0.65 3.36; Si 1.33 -0.99 -3.11"}, "cell 2": {"from_its_crystal_eV": 1.36, "charge_correction_in_that_eV": 0.38, "film's_bonds_changed": {"broken": {"Si–N": 3, "Si–O": 1}, "made": {"Si–N": 1, "Si–O": 1}}, "neighbours_Å": "N 1.98, N 2.14, Si 2.29, Si 2.35", "guest's_Bader_charge_e": -0.53, "cell's_moment_μB": 1.0, "guest's_Hirshfeld_moment_μB": 0.27, "highest_filled_level": {"over_the_film's_valence_edge_eV": 2.81, "share_on_the_guest": 0.26}, "lowest_empty_level": {"over_the_film's_valence_edge_eV": 4.02, "share_on_the_guest": 0.28}, "atoms_within_3.6_Å_of_the_guest_xyz": "N 1.40 -1.40 -0.11; N -1.68 1.34 -0.07; Si 1.36 1.20 1.39; Si -1.67 0.54 -1.55; O 0.34 1.55 2.63; Si 2.27 -1.72 -1.52; O 2.55 0.34 2.17; N 0.23 3.01 -1.63; O 1.38 1.00 -2.99; O -1.22 1.32 -2.96; Si -2.89 1.61 1.03; Si 2.18 -2.67 0.70; N 2.12 2.72 0.83"}}}, "0": {"mean_from_its_crystal_eV": {"r²SCAN": 0.94, "r²SCAN+rVV10": 0.97, "PBEsol": 1.19}, "mean_from_the_free_atom_eV": {"r²SCAN": -4.72, "r²SCAN+rVV10": -5.14, "PBEsol": -5.22, "HSE06": -4.06, "DD-PBE0": -3.87}, "r²SCAN_lowest_sites": {"cell 1": {"from_its_crystal_eV": 1.43, "film's_bonds_changed": {"broken": {"Si–N": 1}}, "neighbours_Å": "N 2.02, Si 2.20, N 2.23", "guest's_Bader_charge_e": -0.34, "cell's_moment_μB": 0, "highest_filled_level": {"over_the_film's_valence_edge_eV": 1.21, "share_on_the_guest": 0.47}, "lowest_empty_level": {"over_the_film's_valence_edge_eV": 4.84, "share_on_the_guest": 0.41}, "atoms_within_3.6_Å_of_the_guest_xyz": "N -0.65 0.47 1.85; Si -1.62 -1.45 0.34; N 0.32 -0.44 -2.16; O -2.92 -0.54 0.84; N -1.78 -2.23 -1.19; Si -0.55 -2.02 -2.32; Si -2.35 0.40 2.07; Si -0.43 0.96 -3.02; Si 1.83 -1.44 -2.31; N -0.90 2.43 -2.18; O -1.62 -2.67 1.42; O 3.03 -0.94 -1.35; Si -0.53 0.04 3.50"}, "cell 2": {"from_its_crystal_eV": 0.46, "film's_bonds_changed": {"broken": {"Si–N": 3, "Si–O": 1}, "made": {"Si–N": 1, "Si–O": 2}}, "neighbours_Å": "N 1.99, N 2.13, Si 2.23", "guest's_Bader_charge_e": -0.32, "cell's_moment_μB": 0, "highest_filled_level": {"over_the_film's_valence_edge_eV": 1.2, "share_on_the_guest": 0.46}, "lowest_empty_level": {"over_the_film's_valence_edge_eV": 4.02, "share_on_the_guest": 0.38}, "atoms_within_3.6_Å_of_the_guest_xyz": "N 1.37 -1.44 -0.07; N -1.75 1.18 -0.22; Si 1.40 1.09 1.35; O 0.38 1.42 2.58; Si -2.34 1.10 -1.79; Si 2.21 -1.82 -1.50; O 2.56 0.21 2.10; N 0.30 2.92 -1.63; Si -2.87 1.45 1.03; O 1.32 0.86 -3.01; N 2.16 2.61 0.82; Si 2.14 -2.75 0.73; O -1.14 -1.63 -2.99"}}}, "+1": {"mean_from_its_crystal_eV": {"r²SCAN": 2.48, "r²SCAN+rVV10": 2.46, "PBEsol": 2.66}, "mean_from_the_free_atom_eV": {"r²SCAN": -3.19, "r²SCAN+rVV10": -3.65, "PBEsol": -3.75, "HSE06": -2.59, "DD-PBE0": -2.45}, "r²SCAN_lowest_sites": {"cell 1": {"from_its_crystal_eV": 3.17, "charge_correction_in_that_eV": 0.31, "film's_bonds_changed": {"broken": {"Si–N": 1}}, "neighbours_Å": "N 1.93, N 2.21, Si 2.27", "guest's_Bader_charge_e": -0.04, "cell's_moment_μB": 1.0, "guest's_Hirshfeld_moment_μB": 0.4, "lowest_empty_level": {"over_the_film's_valence_edge_eV": 0.38, "share_on_the_guest": 0.4}, "atoms_within_3.6_Å_of_the_guest_xyz": "N -0.61 0.36 1.80; N 0.35 -0.46 -2.13; Si -1.65 -1.52 0.30; O -2.90 -0.58 0.83; N -1.75 -2.24 -1.23; Si -2.37 0.34 2.07; Si -0.51 -2.05 -2.36; Si -0.39 0.94 -3.06; Si 1.87 -1.47 -2.33; N -0.85 2.39 -2.20; O -1.58 -2.71 1.39; O 3.06 -0.96 -1.36; Si -0.49 0.01 3.53; O -2.36 2.70 -0.06"}, "cell 2": {"from_its_crystal_eV": 1.79, "charge_correction_in_that_eV": 0.26, "film's_bonds_changed": {"broken": {"Si–N": 3, "Si–O": 1}, "made": {"Si–N": 1, "Si–O": 2}}, "neighbours_Å": "N 1.92, N 2.04, Si 2.31", "guest's_Bader_charge_e": -0.0, "cell's_moment_μB": 1.0, "guest's_Hirshfeld_moment_μB": 0.42, "highest_filled_level": {"over_the_film's_valence_edge_eV": -0.62, "share_on_the_guest": 0.26}, "lowest_empty_level": {"over_the_film's_valence_edge_eV": 0.51, "share_on_the_guest": 0.4}, "atoms_within_3.6_Å_of_the_guest_xyz": "N 1.34 -1.38 -0.04; N -1.74 1.06 -0.15; Si 1.42 1.11 1.45; O 0.33 1.36 2.61; Si -2.37 1.08 -1.74; Si 2.20 -1.85 -1.51; N 0.30 2.91 -1.56; O 1.31 0.85 -2.94; O 2.55 0.17 2.16; Si -2.88 1.41 1.10; N 2.15 2.61 0.90; O -1.34 1.46 -2.94; O -1.16 -1.64 -2.92; Si 2.12 -2.75 0.81"}}}, "+2": {"mean_from_its_crystal_eV": {"r²SCAN": 4.96, "r²SCAN+rVV10": 4.87, "PBEsol": 4.79}, "mean_from_the_free_atom_eV": {"r²SCAN": -0.71, "r²SCAN+rVV10": -1.24, "PBEsol": -1.62, "HSE06": -0.19, "DD-PBE0": -0.09}, "r²SCAN_lowest_sites": {"cell 1": {"from_its_crystal_eV": 5.1, "charge_correction_in_that_eV": 1.11, "film's_bonds_changed": {"broken": {"Si–N": 1}, "made": {"Si–O": 1}}, "neighbours_Å": "N 2.07, N 2.17, N 2.21, O 2.36", "guest's_Bader_charge_e": 0.69, "cell's_moment_μB": 0, "highest_filled_level": {"over_the_film's_valence_edge_eV": -0.83, "share_on_the_guest": 0.32}, "lowest_empty_level": {"over_the_film's_valence_edge_eV": 0.68, "share_on_the_guest": 0.54}, "atoms_within_3.6_Å_of_the_guest_xyz": "N -0.03 -1.34 1.57; N -0.25 1.44 -1.61; N 0.82 -1.33 -1.57; O -1.69 1.57 0.51; Si 0.14 -0.03 -2.56; Si -1.95 1.67 -1.15; Si -1.16 -2.50 1.08; O -2.88 0.40 -1.54; N -1.19 -3.07 -0.55; Si 0.02 -2.94 -1.72; Si 0.08 -1.05 3.27; O 0.64 0.45 3.40; O -2.64 -1.81 1.45"}, "cell 2": {"from_its_crystal_eV": 4.81, "charge_correction_in_that_eV": 1.15, "film's_bonds_changed": {"broken": {"Si–N": 3, "Si–O": 1}, "made": {"Si–N": 1, "Si–O": 2}}, "neighbours_Å": "N 1.87, N 1.97, Si 2.40", "guest's_Bader_charge_e": 0.23, "cell's_moment_μB": 0.0, "guest's_Hirshfeld_moment_μB": 0.04, "lowest_empty_level": {"over_the_film's_valence_edge_eV": -1.25, "share_on_the_guest": 0.32}, "atoms_within_3.6_Å_of_the_guest_xyz": "N 1.31 -1.34 -0.04; N -1.70 0.99 -0.11; Si 1.45 1.15 1.53; O 0.30 1.32 2.62; Si -2.38 1.08 -1.73; Si 2.21 -1.87 -1.51; O 1.32 0.86 -2.89; N 0.30 2.92 -1.52; O 2.55 0.17 2.18; Si -2.87 1.39 1.17; O -1.15 -1.63 -2.88; O -1.34 1.47 -2.89; N 2.15 2.63 0.95; Si 2.13 -2.75 0.85"}}}, "+3": {"mean_from_its_crystal_eV": {"r²SCAN": 8.65, "r²SCAN+rVV10": 8.49, "PBEsol": 8.31}, "mean_from_the_free_atom_eV": {"r²SCAN": 2.99, "r²SCAN+rVV10": 2.38, "PBEsol": 1.9, "HSE06": 3.29, "DD-PBE0": 3.29}, "r²SCAN_lowest_sites": {"cell 1": {"from_its_crystal_eV": 8.58, "charge_correction_in_that_eV": 2.63, "film's_bonds_changed": {"broken": {"Si–N": 1}, "made": {"Si–O": 1}}, "neighbours_Å": "N 1.98, N 2.16, N 2.18, O 2.42", "guest's_Bader_charge_e": 0.86, "cell's_moment_μB": 1.0, "guest's_Hirshfeld_moment_μB": 0.31, "lowest_empty_level": {"over_the_film's_valence_edge_eV": -1.3, "share_on_the_guest": 0.3}, "atoms_within_3.6_Å_of_the_guest_xyz": "N -0.15 -1.26 1.51; N -0.31 1.40 -1.61; N 0.72 -1.27 -1.61; O -1.75 1.60 0.49; Si 0.06 0.00 -2.66; Si -2.02 1.68 -1.18; Si -1.27 -2.51 1.02; N -1.27 -3.03 -0.60; O -2.93 0.39 -1.56; Si -0.06 -2.92 -1.77; O 0.55 0.50 3.38; O -2.66 -1.72 1.41; Si -0.03 -0.99 3.33"}, "cell 2": {"from_its_crystal_eV": 8.73, "charge_correction_in_that_eV": 2.7, "film's_bonds_changed": {"broken": {"Si–N": 2, "Si–O": 1}, "made": {"Si–O": 2}}, "neighbours_Å": "N 1.91, N 1.92, N 2.04", "guest's_Bader_charge_e": 0.79, "cell's_moment_μB": 1.0, "guest's_Hirshfeld_moment_μB": 0.36, "lowest_empty_level": {"over_the_film's_valence_edge_eV": -1.42, "share_on_the_guest": 0.36}, "atoms_within_3.6_Å_of_the_guest_xyz": "N -1.87 0.37 0.10; N 1.52 -1.12 0.35; N 0.38 1.70 -1.06; Si 1.88 -0.15 1.81; O 0.48 -0.11 2.67; Si -2.44 0.26 -1.52; Si 1.72 2.32 0.02; Si 0.30 1.02 -2.70; O -1.30 0.60 -2.64; O 1.51 -0.05 -2.60; N 2.45 1.48 1.37; Si 2.22 -2.24 -0.81; Si -2.88 0.54 1.53; Si -0.45 3.30 -0.89"}}}}, "doubts": ["Some of these results are doubtful; see the notes after them."], "notes_on_the_results": {"doubts": ["At charge +2 in cell 2, the state in DD-PBE0 has opposite spins on different atoms, but the structure was found without spin.", "At charge +2, the cells' sites rank quite differently in HSE06 and DD-PBE0 than in r²SCAN, so the mean there is probably too high, and its levels unsure."]}, "run_times": ["the guest's starting places, by geometry alone, 2 runs: 9 s each on 4 vCPUs (AMD EPYC 9755).", "relaxations with a learned potential, and not DFT, 20 runs (111 atoms): 3 to 19 s each on one shared H100.", "relaxations at each charge, in r²SCAN at the searches' cutoff, in our DFT code, 2 runs (111 atoms): 143 to 176 s each on one H100.", "relaxations at each charge, in r²SCAN at the searches' cutoff, in our DFT code, 5 runs (111 atoms): 93 to 410 s each on 4 vCPUs (AMD EPYC 9755).", "single points in r²SCAN, then r²SCAN+rVV10, then PBEsol, with the search for lower states, in our DFT code, 12 runs (110 to 111 atoms): 59 to 572 s each on 8 vCPUs (AMD EPYC, AMD EPYC 9755).", "single points in HSE06, then DD-PBE0, with the search for lower states, in our DFT code, 2 runs (110 atoms): 13 s each on one H200.", "relaxations of the film with the guest taken out, in r²SCAN at the searches' cutoff, in our DFT code, 2 runs (110 atoms): 381 to 562 s each on 4 vCPUs (AMD EPYC 9755).", "single points in HSE06, then DD-PBE0, with the search for lower states, in our DFT code, 10 runs (111 atoms): 27 to 57 s each on one H100.", "single points in r²SCAN, with the search for lower states, in our DFT code (110 atoms): 229 s on 8 vCPUs (AMD EPYC 9755).", "the free atom in r²SCAN, in our DFT code (1 atoms): 597 s on 8 vCPUs (Intel Xeon).", "the free atom in r²SCAN+rVV10, in our DFT code (1 atoms): 1,055 s on 8 vCPUs (Intel Xeon).", "the free atom in PBEsol, in our DFT code (1 atoms): 42 s on 8 vCPUs (AMD EPYC).", "the free atom in HSE06, in our DFT code (1 atoms): 280 s on 8 vCPUs (Intel Xeon).", "the free atom in DD-PBE0, in our DFT code (1 atoms): 132 s on 8 vCPUs (AMD EPYC 9755).", "the guest's own crystal, relaxed in r²SCAN, in our DFT code (1 atoms): 18 s on 8 vCPUs (Intel Xeon).", "the guest's own crystal, relaxed in r²SCAN+rVV10, in our DFT code (1 atoms): 19 s on 8 vCPUs (Intel Xeon).", "the guest's own crystal, relaxed in PBEsol, in our DFT code (1 atoms): 13 s on 8 vCPUs (Intel Xeon)."]}